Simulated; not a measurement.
{"material": "TaAl₃ on diamond(001)", "family": "contacts to diamond", "design": {"semiconductor": "diamond", "face": "(001)", "contact": "TaAl3", "termination": null}, "name": "TaAl₃ on diamond(001)", "semiconductor": "diamond", "semiconductor_face": "(001)", "contact": "TaAl3", "contact_structure": "relaxed from COD 4312726", "contact_space_group": "I4/mmm", "spin": "none, so any magnetic order is left out", "terminating_element": null, "segregated_element": null, "method": "Periodic cells of alternating semiconductor and contact, each with two interfaces and its own orientation of the contact, which takes the strain. The learned potential PET-MAD chose each cell's endings and arrangement. Our DFT code then relaxed all but the semiconductor's middle in r²SCAN (PAW, 480 eV). A barrier joins r²SCAN's Fermi level to the bulk's HSE06 band edges through the electrostatic potential in that middle, with spin–orbit coupling in the valence edge. It and the interface energy are means of the cell's two interfaces. The interface energy is against the bulk semiconductor and the strained contact, whose strain energy is the learned potential's, at the chemical potentials given, which are in the middle of any range that is left free, and against the pure element for any added atoms. That with no reservoir has each cell at the potentials that favour it least, of those that the two crystals allow. A relaxation has settled once its forces are under 0.12 eV/Å and the next step promises under 0.03 eV, or once they are under 0.35 eV/Å and two steps have gained under 0.03 eV.", "check_against_measurements": {"summary": "This method failed its comparison with measurements on such contacts. Against published hole barriers of 38 contacts on bare or terminated diamond, it was 0.62 eV off (root mean square), and 0.31 eV too high on average. The difference between two contacts or terminations was 0.66 eV off, which ties with the 0.67 eV of predicting none. Compounds and interface energies are unchecked. That comparison came before terminated faces were made to keep their order, and a rerun of most of those cases was no better. The calculated gap is 5.30 eV, against a measured 5.47 (as quoted by Baumann and Nemanich, Journal of Applied Physics 83, 2072, 1998). So these values are this method's, and aren't known to be a real contact's.", "properties": {}}, "notes": ["every interface is clean and at 0 K; the search lets the outer 3 to 4 Å of each crystal mix, which for a reactive metal can take up most or all of the contact, as that may be only 11 Å thick", "the search is short and can miss the lowest arrangement, and the barriers have no image lowering or band bending", "the k-mesh is shifted to leave out the zone's centre, so states at a band's very edge aren't sampled; a negative barrier means that the Fermi level lies in the band, and its size is rough", "VASP supplied the band edges' small steps from the k-mesh to the true extrema, and the spin–orbit shift"], "caution": "Some of these results are doubtful; see the notes after them.", "electron_barrier_eV": 4.2, "hole_barrier_eV": 1.1, "hse06_band_gap_eV": 5.3, "interface_energy_J_per_m2": 4.13, "interface_energy_with_no_reservoir_J_per_m2": 4.43, "values_are": "means over the cells", "cells_without_a_result": 0, "barrier_standard_error_eV": 0.59, "barrier_standard_error_is": "from these cells' scatter", "chemical_potentials_against_the_elements_eV": {"C": 0.0, "Ta": -0.74, "Al": -0.25}, "cells": [{"contact_face": "(001)", "contact_strains_percent": [-1.5, -1.5], "area_angstrom2": 57.1, "formula": "C180Al38Ta16", "electron_barrier_eV": 3.61, "hole_barrier_eV": 1.69, "interface_energy_J_per_m2": 4.47, "k_mesh": [4, 4, 1], "largest_force_eV_per_angstrom": 0.247, "relaxation_settled": true, "thickest_mixed_layer_angstrom": 0.0, "contact_atoms": 54, "contact_atoms_over_3.6_angstrom_from_the_semiconductors": 40, "structure_from_the_learned_potential": {"lattice_angstrom": [[7.553, 0.0, 0.0], [0.0, 7.553, 0.0], [0.635, 1.885, 32.66]], "species": ["Al", "Al", "Al", "Al", "Al", "Al", "Al", "Al", "Al", "Al", "Al", "Ta", "Ta", "Ta", "Ta", "C", "C", "C", "C", "C", "C", "C", "C", "C", "C", "C", "C", "C", "C", "C", "C", "C", "C", "C", "C", "C", "C", "C", "C", "C", "C", "C", "C", "C", "C", "C", "C", "C", "C", "C", "C", "C", "C", "C", "C", "C", "C", "C", "C", "C", "C", "C", "C", "C", "C", "C", "C", "C", "C", "C", "C", "C", "C", "C", "C", "C", "C", "C", "C", "C", "C", "C", "C", "C", "C", "C", "C", "C", "C", "C", "C", "C", "C", "C", "C", "C", "C", "C", "C", "C", "C", "C", "C", "C", "C", "C", "C", "C", "C", "C", "C", "C", "C", "C", "C", "C", "C", "C", "C", "C", "C", "C", "C", "C", "C", "C", "C", "C", "C", "C", "C", "C", "C", "C", "C", "C", "C", "C", "C", "C", "C", "C", "C", "C", "C", "C", "C", "C", "C", "C", "C", "C", "C", "C", "C", "C", "C", "C", "C", "C", "C", "C", "C", "C", "C", "C", "C", "C", "C", "C", "C", "C", "C", "C", "C", "C", "C", "C", "C", "C", "C", "C", "C", "C", "C", "C", "C", "C", "C", "C", "C", "C", "C", "C", "C", "Ta", "Ta", "Ta", "Ta", "Al", "Al", "Al", "Al", "Al", "Al", "Al", "Al", "Al", "Al", "Al", "Ta", "Ta", "Ta", "Ta", "Al", "Al", "Al", "Al", "Al", "Al", "Al", "Al", "Al", "Al", "Al", "Al", "Ta", "Ta", "Ta", "Ta", "Al", "Al", "Al", "Al"], "cartesian_positions_angstrom": [[4.459, 1.263, -12.63], [0.563, 1.262, -12.63], [6.287, 3.127, -12.597], [6.286, 6.949, -12.6], [2.511, 6.884, -12.473], [2.511, 3.192, -12.471], [4.41, 5.039, -12.388], [0.609, 5.039, -12.392], [2.512, 1.261, -10.826], [6.288, 5.039, -10.521], [2.506, 5.038, -10.369], [4.722, 2.744, -10.285], [0.297, 2.738, -10.286], [4.722, 7.338, -10.284], [0.3, 7.333, -10.288], [6.291, 1.26, -9.093], [6.293, 3.756, -8.96], [6.286, 6.315, -8.961], [1.669, 1.255, -8.847], [3.34, 1.259, -8.841], [1.668, 3.792, -8.816], [1.671, 6.27, -8.82], [3.345, 3.794, -8.818], [3.351, 6.273, -8.819], [6.294, 0.006, -8.118], [6.292, 2.512, -8.114], [6.295, 5.037, -8.101], [1.338, 2.512, -8.007], [3.689, 2.517, -8.004], [1.341, -0.004, -8.01], [3.689, -0.002, -8.007], [3.675, 5.033, -7.984], [1.349, 5.032, -7.988], [5.014, 0.001, -7.173], [0.022, 5.034, -7.175], [5.009, 5.04, -7.182], [0.021, 0.011, -7.175], [0.019, 2.506, -7.179], [5.012, 2.509, -7.172], [2.515, 2.515, -7.017], [2.514, -0.004, -7.016], [2.51, 5.03, -7.002], [5.026, 3.778, -6.274], [0.004, 3.769, -6.278], [5.028, 6.292, -6.265], [5.019, 1.253, -6.273], [0.007, 1.259, -6.272], [0.005, 6.3, -6.269], [2.515, 3.774, -6.159], [2.52, 1.256, -6.173], [2.508, 6.287, -6.159], [6.291, 3.774, -5.378], [6.294, 6.294, -5.375], [6.287, 1.259, -5.376], [1.239, 3.77, -5.324], [3.788, 3.771, -5.324], [3.786, 1.259, -5.323], [1.24, 6.299, -5.317], [3.781, 6.299, -5.327], [1.248, 1.26, -5.331], [6.294, 5.032, -4.472], [6.297, 2.518, -4.471], [6.297, 7.554, -4.472], [1.248, 5.033, -4.44], [3.788, 5.037, -4.443], [1.244, 0.006, -4.439], [3.791, -0.0, -4.44], [1.246, 2.512, -4.438], [3.787, 2.516, -4.44], [0.0, 0.0, -3.561], [0.0, 2.518, -3.561], [0.0, 5.036, -3.561], [2.518, 0.0, -3.561], [2.518, 2.518, -3.561], [2.518, 5.036, -3.561], [5.036, 0.0, -3.561], [5.036, 2.518, -3.561], [5.036, 5.036, -3.561], [0.0, 1.259, -2.67], [0.0, 3.777, -2.67], [0.0, 6.294, -2.67], [2.518, 1.259, -2.67], [2.518, 3.777, -2.67], [2.518, 6.294, -2.67], [5.036, 1.259, -2.67], [5.036, 3.777, -2.67], [5.036, 6.294, -2.67], [1.259, 6.294, -1.78], [1.259, 1.259, -1.78], [1.259, 3.777, -1.78], [3.777, 6.294, -1.78], [3.777, 1.259, -1.78], [3.777, 3.777, -1.78], [6.294, 6.294, -1.78], [6.294, 1.259, -1.78], [6.294, 3.777, -1.78], [1.259, 7.553, -0.89], [1.259, 2.518, -0.89], [1.259, 5.036, -0.89], [3.777, 7.553, -0.89], [3.777, 2.518, -0.89], [3.777, 5.036, -0.89], [6.294, 7.553, -0.89], [6.294, 2.518, -0.89], [6.294, 5.036, -0.89], [2.518, 5.036, 0.0], [2.518, 0.0, 0.0], [2.518, 2.518, 0.0], [5.036, 5.036, 0.0], [5.036, 0.0, 0.0], [5.036, 2.518, 0.0], [7.553, 5.036, 0.0], [7.553, 0.0, 0.0], [7.553, 2.518, 0.0], [2.518, 6.294, 0.89], [2.518, 1.259, 0.89], [2.518, 3.777, 0.89], [5.036, 6.294, 0.89], [5.036, 1.259, 0.89], [5.036, 3.777, 0.89], [7.553, 6.294, 0.89], [7.553, 1.259, 0.89], [7.553, 3.777, 0.89], [3.777, 3.777, 1.78], [3.777, 6.294, 1.78], [3.777, 1.259, 1.78], [6.294, 3.777, 1.78], [6.294, 6.294, 1.78], [6.294, 1.259, 1.78], [1.259, 3.777, 1.78], [1.259, 6.294, 1.78], [1.259, 1.259, 1.78], [3.777, 5.036, 2.67], [3.777, 7.553, 2.67], [3.777, 2.518, 2.67], [6.294, 5.036, 2.67], [6.294, 7.553, 2.67], [6.294, 2.518, 2.67], [1.259, 5.036, 2.67], [1.259, 7.553, 2.67], [1.259, 2.518, 2.67], [5.036, 2.518, 3.561], [5.036, 5.036, 3.561], [5.036, 0.0, 3.561], [7.553, 2.518, 3.561], [7.553, 5.036, 3.561], [7.553, 0.0, 3.561], [2.518, 2.518, 3.561], [2.518, 5.036, 3.561], [2.518, 0.0, 3.561], [2.53, 6.298, 4.438], [2.527, 1.259, 4.435], [7.541, 3.774, 4.443], [7.548, 6.295, 4.442], [7.542, 1.26, 4.439], [2.526, 3.773, 4.441], [5.033, 6.296, 4.472], [5.037, 1.258, 4.467], [5.026, 3.776, 4.471], [1.257, 3.774, 5.277], [1.264, 6.291, 5.276], [1.26, 1.252, 5.275], [3.773, 6.3, 5.376], [6.296, 6.293, 5.368], [3.771, 1.264, 5.363], [6.299, 1.259, 5.374], [6.288, 3.782, 5.368], [3.769, 3.774, 5.379], [1.257, 5.034, 6.114], [1.262, 2.508, 6.117], [1.264, 0.001, 6.125], [6.308, 0.004, 6.273], [3.759, 0.018, 6.269], [3.75, 2.506, 6.278], [6.317, 5.038, 6.277], [3.76, 5.039, 6.279], [6.316, 2.517, 6.271], [2.428, 5.034, 7.087], [0.089, 5.038, 7.092], [0.081, 7.552, 7.105], [2.44, 7.543, 7.109], [0.088, 2.514, 7.106], [2.427, 2.512, 7.114], [5.04, 5.04, 7.202], [5.037, 2.504, 7.211], [5.033, 7.562, 7.214], [2.099, 3.794, 7.92], [0.419, 6.278, 7.923], [2.101, 6.271, 7.924], [0.418, 3.795, 7.919], [2.094, 1.248, 7.945], [0.422, 1.255, 7.947], [5.035, 3.754, 8.059], [5.036, 6.317, 8.065], [5.037, 1.257, 8.199], [6.604, 7.334, 9.393], [3.472, 7.335, 9.397], [6.601, 2.741, 9.391], [3.469, 2.742, 9.398], [1.264, 5.035, 9.466], [5.034, 5.036, 9.623], [1.261, 1.26, 9.929], [6.909, 5.035, 11.486], [3.163, 5.035, 11.491], [1.26, 3.193, 11.567], [1.261, 6.881, 11.572], [5.037, 3.121, 11.694], [5.038, 6.951, 11.696], [6.864, 1.26, 11.729], [3.206, 1.259, 11.732], [5.034, 5.038, 13.746], [5.036, 1.258, 13.813], [1.264, 5.039, 13.694], [1.261, 1.257, 13.737], [6.93, 3.159, 13.746], [6.929, 6.912, 13.744], [3.146, 3.157, 13.745], [3.147, 6.914, 13.752], [5.032, 3.149, 15.882], [5.036, 6.919, 15.894], [1.263, 3.146, 15.864], [1.259, 6.922, 15.875], [6.926, 5.038, 15.865], [6.931, 1.255, 15.877], [3.149, 5.035, 15.884], [3.144, 1.258, 15.895], [3.144, 6.922, 18.067], [3.144, 3.15, 18.023], [6.927, 6.921, 18.015], [6.926, 3.15, 17.95], [5.033, 5.045, 18.015], [5.033, 1.247, 18.013], [1.262, 5.045, 18.009], [1.262, 1.248, 18.015]]}, "structure_relaxed_in_r2scan": {"lattice_angstrom": [[7.553, 0.0, 0.0], [0.0, 7.553, 0.0], [0.635, 1.89, 32.78]], "species": ["Al", "Al", "Al", "Al", "Al", "Al", "Al", "Al", "Al", "Al", "Al", "Ta", "Ta", "Ta", "Ta", "C", "C", "C", "C", "C", "C", "C", "C", "C", "C", "C", "C", "C", "C", "C", "C", "C", "C", "C", "C", "C", "C", "C", "C", "C", "C", "C", "C", "C", "C", "C", "C", "C", "C", "C", "C", "C", "C", "C", "C", "C", "C", "C", "C", "C", "C", "C", "C", "C", "C", "C", "C", "C", "C", "C", "C", "C", "C", "C", "C", "C", "C", "C", "C", "C", "C", "C", "C", "C", "C", "C", "C", "C", "C", "C", "C", "C", "C", "C", "C", "C", "C", "C", "C", "C", "C", "C", "C", "C", "C", "C", "C", "C", "C", "C", "C", "C", "C", "C", "C", "C", "C", "C", "C", "C", "C", "C", "C", "C", "C", "C", "C", "C", "C", "C", "C", "C", "C", "C", "C", "C", "C", "C", "C", "C", "C", "C", "C", "C", "C", "C", "C", "C", "C", "C", "C", "C", "C", "C", "C", "C", "C", "C", "C", "C", "C", "C", "C", "C", "C", "C", "C", "C", "C", "C", "C", "C", "C", "C", "C", "C", "C", "C", "C", "C", "C", "C", "C", "C", "C", "C", "C", "C", "C", "C", "C", "C", "C", "C", "C", "Ta", "Ta", "Ta", "Ta", "Al", "Al", "Al", "Al", "Al", "Al", "Al", "Al", "Al", "Al", "Al", "Ta", "Ta", "Ta", "Ta", "Al", "Al", "Al", "Al", "Al", "Al", "Al", "Al", "Al", "Al", "Al", "Al", "Ta", "Ta", "Ta", "Ta", "Al", "Al", "Al", "Al"], "cartesian_positions_angstrom": [[4.457, 1.256, -12.625], [0.581, 1.261, -12.63], [6.293, 3.126, -12.604], [6.299, 6.943, -12.595], [2.512, 6.887, -12.438], [2.519, 3.181, -12.447], [4.417, 5.036, -12.434], [0.619, 5.028, -12.443], [2.523, 1.258, -10.78], [6.296, 5.036, -10.525], [2.516, 5.041, -10.389], [4.767, 2.767, -10.306], [0.272, 2.784, -10.324], [4.774, 7.299, -10.311], [0.279, 7.304, -10.306], [6.299, 1.259, -9.13], [6.298, 3.76, -8.956], [6.302, 6.309, -8.955], [1.676, 1.257, -8.841], [3.369, 1.259, -8.844], [1.663, 3.795, -8.823], [1.664, 6.277, -8.819], [3.378, 3.794, -8.824], [3.379, 6.282, -8.823], [6.3, 0.009, -8.118], [6.298, 2.508, -8.118], [6.295, 5.034, -8.095], [1.359, 2.522, -7.99], [3.686, 2.52, -7.991], [1.359, -0.003, -7.987], [3.688, -0.001, -7.989], [3.691, 5.038, -7.985], [1.344, 5.034, -7.979], [5.02, 0.019, -7.176], [0.017, 5.032, -7.178], [5.017, 5.039, -7.182], [0.027, 0.014, -7.173], [0.026, 2.503, -7.176], [5.018, 2.504, -7.174], [2.523, 2.516, -7.01], [2.523, 0.003, -7.009], [2.52, 5.034, -7.008], [5.03, 3.777, -6.276], [0.005, 3.772, -6.272], [5.028, 6.3, -6.277], [5.026, 1.261, -6.26], [0.011, 1.26, -6.261], [0.004, 6.295, -6.275], [2.52, 3.777, -6.162], [2.519, 1.259, -6.163], [2.516, 6.294, -6.164], [6.293, 3.778, -5.378], [6.292, 6.296, -5.379], [6.296, 1.26, -5.368], [1.247, 3.772, -5.326], [3.792, 3.776, -5.325], [3.788, 1.259, -5.32], [1.245, 6.294, -5.327], [3.789, 6.297, -5.329], [1.25, 1.257, -5.32], [6.294, 5.037, -4.471], [6.294, 2.521, -4.47], [6.294, 7.551, -4.47], [1.244, 5.034, -4.444], [3.79, 5.038, -4.444], [1.248, -0.003, -4.441], [3.788, -0.0, -4.441], [1.247, 2.517, -4.441], [3.789, 2.518, -4.441], [0.0, 0.0, -3.561], [0.0, 2.518, -3.561], [0.0, 5.036, -3.561], [2.518, 0.0, -3.561], [2.518, 2.518, -3.561], [2.518, 5.036, -3.561], [5.036, 0.0, -3.561], [5.036, 2.518, -3.561], [5.036, 5.036, -3.561], [0.0, 1.259, -2.67], [0.0, 3.777, -2.67], [0.0, 6.294, -2.67], [2.518, 1.259, -2.67], [2.518, 3.777, -2.67], [2.518, 6.294, -2.67], [5.036, 1.259, -2.67], [5.036, 3.777, -2.67], [5.036, 6.294, -2.67], [1.259, 6.294, -1.78], [1.259, 1.259, -1.78], [1.259, 3.777, -1.78], [3.777, 6.294, -1.78], [3.777, 1.259, -1.78], [3.777, 3.777, -1.78], [6.294, 6.294, -1.78], [6.294, 1.259, -1.78], [6.294, 3.777, -1.78], [1.259, 7.553, -0.89], [1.259, 2.518, -0.89], [1.259, 5.036, -0.89], [3.777, 7.553, -0.89], [3.777, 2.518, -0.89], [3.777, 5.036, -0.89], [6.294, 7.553, -0.89], [6.294, 2.518, -0.89], [6.294, 5.036, -0.89], [2.518, 5.036, 0.0], [2.518, 0.0, 0.0], [2.518, 2.518, 0.0], [5.036, 5.036, 0.0], [5.036, 0.0, 0.0], [5.036, 2.518, 0.0], [7.553, 5.036, 0.0], [7.553, 0.0, 0.0], [7.553, 2.518, 0.0], [2.518, 6.294, 0.89], [2.518, 1.259, 0.89], [2.518, 3.777, 0.89], [5.036, 6.294, 0.89], [5.036, 1.259, 0.89], [5.036, 3.777, 0.89], [7.553, 6.294, 0.89], [7.553, 1.259, 0.89], [7.553, 3.777, 0.89], [3.777, 3.777, 1.78], [3.777, 6.294, 1.78], [3.777, 1.259, 1.78], [6.294, 3.777, 1.78], [6.294, 6.294, 1.78], [6.294, 1.259, 1.78], [1.259, 3.777, 1.78], [1.259, 6.294, 1.78], [1.259, 1.259, 1.78], [3.777, 5.036, 2.67], [3.777, 7.553, 2.67], [3.777, 2.518, 2.67], [6.294, 5.036, 2.67], [6.294, 7.553, 2.67], [6.294, 2.518, 2.67], [1.259, 5.036, 2.67], [1.259, 7.553, 2.67], [1.259, 2.518, 2.67], [5.036, 2.518, 3.561], [5.036, 5.036, 3.561], [5.036, 0.0, 3.561], [7.553, 2.518, 3.561], [7.553, 5.036, 3.561], [7.553, 0.0, 3.561], [2.518, 2.518, 3.561], [2.518, 5.036, 3.561], [2.518, 0.0, 3.561], [2.524, 6.296, 4.44], [2.523, 1.259, 4.436], [7.54, 3.775, 4.44], [7.543, 6.296, 4.44], [7.544, 1.259, 4.435], [2.523, 3.776, 4.438], [5.035, 6.297, 4.477], [5.035, 1.259, 4.472], [5.029, 3.774, 4.476], [1.256, 3.777, 5.279], [1.257, 6.295, 5.281], [1.256, 1.256, 5.28], [3.77, 6.292, 5.38], [6.299, 6.297, 5.381], [3.765, 1.259, 5.371], [6.304, 1.256, 5.372], [6.294, 3.776, 5.378], [3.766, 3.771, 5.38], [1.259, 5.035, 6.122], [1.255, 2.513, 6.122], [1.263, 0.002, 6.128], [6.316, 0.011, 6.286], [3.758, 0.011, 6.281], [3.754, 2.504, 6.286], [6.313, 5.035, 6.288], [3.762, 5.032, 6.289], [6.315, 2.505, 6.279], [2.433, 5.037, 7.092], [0.086, 5.032, 7.094], [0.096, 7.549, 7.101], [2.428, 7.548, 7.102], [0.092, 2.517, 7.1], [2.419, 2.518, 7.099], [5.038, 5.031, 7.203], [5.037, 2.506, 7.224], [5.035, 7.558, 7.225], [2.12, 3.793, 7.931], [0.401, 6.274, 7.934], [2.12, 6.276, 7.935], [0.4, 3.789, 7.932], [2.109, 1.256, 7.954], [0.412, 1.257, 7.954], [5.034, 3.758, 8.062], [5.037, 6.306, 8.061], [5.036, 1.256, 8.235], [6.568, 7.302, 9.412], [3.512, 7.286, 9.43], [6.562, 2.771, 9.418], [3.503, 2.764, 9.413], [1.264, 5.028, 9.498], [5.038, 5.032, 9.631], [1.259, 1.256, 9.889], [6.917, 5.032, 11.543], [3.162, 5.041, 11.552], [1.269, 3.182, 11.546], [1.262, 6.888, 11.557], [5.035, 3.127, 11.705], [5.042, 6.942, 11.712], [6.878, 1.26, 11.734], [3.2, 1.254, 11.738], [5.039, 5.039, 13.78], [5.038, 1.258, 13.872], [1.267, 5.038, 13.741], [1.269, 1.256, 13.774], [6.935, 3.157, 13.797], [6.933, 6.916, 13.806], [3.148, 3.156, 13.796], [3.148, 6.914, 13.805], [5.039, 3.151, 15.944], [5.038, 6.918, 15.956], [1.267, 3.153, 15.942], [1.267, 6.919, 15.952], [6.931, 5.041, 15.932], [6.931, 1.255, 15.942], [3.15, 5.04, 15.935], [3.15, 1.254, 15.946], [3.149, 6.92, 18.146], [3.148, 3.15, 18.113], [6.931, 6.92, 18.108], [6.932, 3.148, 18.016], [5.037, 5.044, 18.081], [5.035, 1.249, 18.09], [1.268, 5.044, 18.082], [1.269, 1.25, 18.09]]}}, {"contact_face": "(001)", "contact_strains_percent": [3.8, 3.8], "area_angstrom2": 31.7, "formula": "C101Al22Ta6", "electron_barrier_eV": 4.78, "hole_barrier_eV": 0.51, "interface_energy_J_per_m2": 3.78, "rough_electron_barriers_at_the_semiconductors_upper_and_lower_faces_from_the_field_in_its_middle_eV": [4.57, 5.0], "k_mesh": [6, 6, 1], "largest_force_eV_per_angstrom": 0.292, "relaxation_settled": true, "thickest_mixed_layer_angstrom": 0.0, "contact_atoms": 28, "contact_atoms_over_3.6_angstrom_from_the_semiconductors": 19, "structure_from_the_learned_potential": {"lattice_angstrom": [[2.518, 5.035, 0.0], [-5.035, 2.518, 0.0], [1.28, 2.51, 33.052]], "species": ["Al", "Al", "Ta", "Ta", "Al", "Al", "Al", "Al", "C", "C", "C", "C", "C", "C", "C", "C", "C", "C", "C", "C", "C", "C", "C", "C", "C", "C", "C", "C", "C", "C", "C", "C", "C", "C", "C", "C", "C", "C", "C", "C", "C", "C", "C", "C", "C", "C", "C", "C", "C", "C", "C", "C", "C", "C", "C", "C", "C", "C", "C", "C", "C", "C", "C", "C", "C", "C", "C", "C", "C", "C", "C", "C", "C", "C", "C", "C", "C", "C", "C", "C", "C", "C", "C", "C", "C", "C", "C", "C", "C", "C", "C", "C", "C", "C", "C", "C", "C", "C", "C", "C", "C", "C", "C", "C", "C", "C", "C", "C", "C", "Al", "Al", "Al", "Al", "Al", "Ta", "Ta", "Al", "Al", "Al", "Al", "Al", "Ta", "Ta", "Al", "Al", "Al", "Al", "Al", "Al"], "cartesian_positions_angstrom": [[-3.794, 2.519, -11.848], [-0.018, 3.78, -11.832], [-1.275, 1.261, -11.745], [-2.535, 5.037, -11.717], [-1.785, 3.038, -9.838], [1.742, 4.513, -9.844], [-0.922, 5.825, -9.557], [-4.141, 4.253, -9.549], [-3.776, 2.526, -8.157], [-1.269, 2.992, -7.928], [1.264, 4.578, -7.927], [-1.244, 4.64, -7.917], [1.236, 2.932, -7.914], [-2.491, 7.499, -7.196], [-2.545, 2.581, -7.193], [-2.521, 5.044, -7.12], [0.017, 4.938, -7.113], [-0.025, 2.625, -7.112], [-2.501, 1.251, -6.298], [-0.018, 1.275, -6.3], [-2.447, 6.287, -6.214], [-2.595, 3.797, -6.212], [-0.001, 3.782, -6.122], [-1.26, 1.262, -5.388], [-1.233, 6.298, -5.349], [-3.811, 3.782, -5.348], [-1.282, 3.781, -5.31], [1.28, 3.782, -5.308], [1.269, 5.05, -4.451], [-1.27, 2.512, -4.452], [-3.777, 2.524, -4.456], [-1.257, 5.043, -4.442], [1.259, 2.517, -4.44], [0.0, 5.036, -3.561], [-2.518, 2.518, -3.561], [-2.518, 5.036, -3.561], [0.0, 0.0, -3.561], [0.0, 2.518, -3.561], [0.0, 6.294, -2.67], [-2.518, 3.777, -2.67], [-2.518, 6.294, -2.67], [0.0, 1.259, -2.67], [0.0, 3.777, -2.67], [1.259, 3.777, -1.78], [-1.259, 1.259, -1.78], [-1.259, 3.777, -1.78], [-1.259, 6.294, -1.78], [-3.777, 3.777, -1.78], [1.259, 5.036, -0.89], [-1.259, 2.518, -0.89], [-1.259, 5.036, -0.89], [-3.777, 2.518, -0.89], [1.259, 2.518, -0.89], [-2.518, 5.036, 0.0], [0.0, 0.0, 0.0], [0.0, 2.518, 0.0], [0.0, 5.036, 0.0], [-2.518, 2.518, 0.0], [-2.518, 6.294, 0.89], [0.0, 1.259, 0.89], [0.0, 3.777, 0.89], [-2.518, 1.259, 0.89], [-2.518, 3.777, 0.89], [-1.259, 3.777, 1.78], [-1.259, 6.294, 1.78], [-3.777, 3.777, 1.78], [1.259, 3.777, 1.78], [-1.259, 1.259, 1.78], [-1.259, 5.036, 2.67], [-3.777, 2.518, 2.67], [1.259, 2.518, 2.67], [1.259, 5.036, 2.67], [-1.259, 2.518, 2.67], [0.0, 2.518, 3.561], [0.0, 5.036, 3.561], [-2.518, 2.518, 3.561], [-2.518, 5.036, 3.561], [0.0, 0.0, 3.561], [0.009, 3.774, 4.447], [-2.513, 1.261, 4.454], [-2.526, 3.774, 4.45], [-2.512, 6.298, 4.449], [-0.001, 1.258, 4.45], [-1.266, 3.771, 5.328], [-3.789, 3.775, 5.346], [-1.246, 6.296, 5.346], [1.273, 3.779, 5.334], [-1.255, 1.262, 5.348], [-1.244, 5.025, 6.207], [-1.293, 2.524, 6.242], [1.249, 2.527, 6.209], [1.289, 5.029, 6.237], [-3.779, 2.521, 6.265], [-2.516, 5.037, 7.05], [-0.053, 2.536, 7.087], [0.055, 5.006, 7.093], [-2.55, 2.529, 7.184], [-2.49, 7.533, 7.181], [-0.01, 6.221, 8.023], [-0.002, 3.768, 8.033], [0.006, 1.326, 8.021], [-2.548, 3.874, 8.041], [-2.503, 6.195, 8.051], [-1.26, 1.252, 8.811], [-1.276, 4.155, 8.874], [-1.24, 5.832, 8.872], [1.264, 3.384, 8.882], [-3.803, 4.23, 8.87], [-1.269, 1.259, 10.178], [-1.521, 3.248, 10.756], [1.504, 4.298, 10.753], [-0.692, 6.037, 10.82], [0.677, 1.52, 10.82], [-2.508, 5.04, 12.886], [0.005, 3.767, 12.916], [-3.768, 2.525, 12.948], [-1.256, 1.253, 13.019], [-0.642, 5.657, 15.03], [0.649, 1.889, 15.032], [-1.885, 3.162, 15.028], [1.895, 4.388, 15.026], [-1.255, 1.255, 17.118], [-2.513, 5.032, 17.114], [-3.772, 2.514, 17.111], [0.004, 3.773, 17.112], [1.897, 4.405, 19.194], [-1.888, 3.137, 19.194], [0.635, 1.888, 19.181], [-0.625, 5.658, 19.18]]}, "structure_relaxed_in_r2scan": {"lattice_angstrom": [[2.518, 5.035, 0.0], [-5.035, 2.518, 0.0], [1.271, 2.524, 32.961]], "species": ["Al", "Al", "Ta", "Ta", "Al", "Al", "Al", "Al", "C", "C", "C", "C", "C", "C", "C", "C", "C", "C", "C", "C", "C", "C", "C", "C", "C", "C", "C", "C", "C", "C", "C", "C", "C", "C", "C", "C", "C", "C", "C", "C", "C", "C", "C", "C", "C", "C", "C", "C", "C", "C", "C", "C", "C", "C", "C", "C", "C", "C", "C", "C", "C", "C", "C", "C", "C", "C", "C", "C", "C", "C", "C", "C", "C", "C", "C", "C", "C", "C", "C", "C", "C", "C", "C", "C", "C", "C", "C", "C", "C", "C", "C", "C", "C", "C", "C", "C", "C", "C", "C", "C", "C", "C", "C", "C", "C", "C", "C", "C", "C", "Al", "Al", "Al", "Al", "Al", "Ta", "Ta", "Al", "Al", "Al", "Al", "Al", "Ta", "Ta", "Al", "Al", "Al", "Al", "Al", "Al"], "cartesian_positions_angstrom": [[-3.784, 2.514, -11.765], [-0.007, 3.772, -11.84], [-1.266, 1.254, -11.746], [-2.524, 5.031, -11.716], [-1.705, 3.037, -9.804], [1.692, 4.505, -9.807], [-0.916, 5.835, -9.486], [-4.128, 4.232, -9.481], [-3.775, 2.518, -8.15], [-1.253, 2.956, -7.916], [1.257, 4.595, -7.917], [-1.242, 4.619, -7.912], [1.248, 2.932, -7.912], [-2.496, 7.496, -7.185], [-2.538, 2.574, -7.185], [-2.516, 5.033, -7.115], [0.017, 4.944, -7.099], [-0.011, 2.61, -7.099], [-2.5, 1.254, -6.296], [-0.016, 1.263, -6.299], [-2.447, 6.282, -6.219], [-2.589, 3.785, -6.216], [0.002, 3.778, -6.124], [-1.256, 1.26, -5.383], [-1.227, 6.29, -5.349], [-3.809, 3.78, -5.347], [-1.282, 3.779, -5.315], [1.284, 3.775, -5.312], [1.267, 5.041, -4.457], [-1.267, 2.514, -4.457], [-3.777, 2.517, -4.457], [-1.259, 5.035, -4.443], [1.258, 2.516, -4.443], [0.0, 5.036, -3.561], [-2.518, 2.518, -3.561], [-2.518, 5.036, -3.561], [0.0, 0.0, -3.561], [0.0, 2.518, -3.561], [0.0, 6.294, -2.67], [-2.518, 3.777, -2.67], [-2.518, 6.294, -2.67], [0.0, 1.259, -2.67], [0.0, 3.777, -2.67], [1.259, 3.777, -1.78], [-1.259, 1.259, -1.78], [-1.259, 3.777, -1.78], [-1.259, 6.294, -1.78], [-3.777, 3.777, -1.78], [1.259, 5.036, -0.89], [-1.259, 2.518, -0.89], [-1.259, 5.036, -0.89], [-3.777, 2.518, -0.89], [1.259, 2.518, -0.89], [-2.518, 5.036, 0.0], [0.0, 0.0, 0.0], [0.0, 2.518, 0.0], [0.0, 5.036, 0.0], [-2.518, 2.518, 0.0], [-2.518, 6.294, 0.89], [0.0, 1.259, 0.89], [0.0, 3.777, 0.89], [-2.518, 1.259, 0.89], [-2.518, 3.777, 0.89], [-1.259, 3.777, 1.78], [-1.259, 6.294, 1.78], [-3.777, 3.777, 1.78], [1.259, 3.777, 1.78], [-1.259, 1.259, 1.78], [-1.259, 5.036, 2.67], [-3.777, 2.518, 2.67], [1.259, 2.518, 2.67], [1.259, 5.036, 2.67], [-1.259, 2.518, 2.67], [0.0, 2.518, 3.561], [0.0, 5.036, 3.561], [-2.518, 2.518, 3.561], [-2.518, 5.036, 3.561], [0.0, 0.0, 3.561], [-0.003, 3.777, 4.447], [-2.506, 1.259, 4.458], [-2.522, 3.776, 4.453], [-2.51, 6.296, 4.449], [-0.0, 1.259, 4.454], [-1.265, 3.778, 5.335], [-3.787, 3.776, 5.35], [-1.246, 6.301, 5.343], [1.265, 3.778, 5.329], [-1.251, 1.26, 5.354], [-1.243, 5.033, 6.206], [-1.288, 2.529, 6.238], [1.248, 2.529, 6.212], [1.287, 5.026, 6.239], [-3.778, 2.517, 6.269], [-2.513, 5.034, 7.054], [-0.05, 2.541, 7.091], [0.05, 5.007, 7.092], [-2.545, 2.537, 7.18], [-2.494, 7.539, 7.18], [-0.004, 6.227, 8.021], [0.004, 3.774, 8.024], [-0.002, 1.326, 8.024], [-2.535, 3.869, 8.043], [-2.495, 6.203, 8.036], [-1.261, 1.256, 8.798], [-1.264, 4.153, 8.865], [-1.245, 5.844, 8.879], [1.275, 3.402, 8.864], [-3.793, 4.227, 8.876], [-1.259, 1.256, 10.174], [-1.47, 3.249, 10.711], [1.466, 4.301, 10.709], [-0.69, 6.092, 10.809], [0.69, 1.463, 10.807], [-2.51, 5.042, 12.897], [0.003, 3.773, 12.92], [-3.766, 2.525, 12.98], [-1.254, 1.256, 13.017], [-0.641, 5.664, 15.009], [0.652, 1.892, 15.011], [-1.88, 3.165, 15.003], [1.891, 4.391, 15.001], [-1.254, 1.26, 17.067], [-2.512, 5.038, 17.096], [-3.771, 2.519, 17.077], [0.005, 3.778, 17.082], [1.908, 4.42, 19.156], [-1.896, 3.137, 19.156], [0.636, 1.895, 19.155], [-0.625, 5.662, 19.156]]}}], "notes_on_the_results": {"notes": ["at hole barriers under 0.59 eV the Fermi level is inside r²SCAN's own valence band, whose holes may hold the barrier up", "the search could add or remove atoms at the chemical potentials given, as if from a reservoir, and the interface energy includes what that gained; had the two crystals been their only source, with pure elements left over, the same cells would give 4.43 J/m², or less if those elements reacted in turn"]}, "run_times": ["structure search with the learned potential PET-MAD, 3 runs (129 to 234 atoms): 813 to 1,352 s each on 16 vCPUs (AMD EPYC).", "r²SCAN relaxation in our DFT code, 2 runs (129 to 234 atoms): 145 to 317 s each on 16 vCPUs (AMD EPYC).", "r²SCAN single point in our DFT code (234 atoms): 532 s on 16 vCPUs (AMD EPYC).", "r²SCAN single point in our DFT code (129 atoms): 70 s on 16 vCPUs (AMD EPYC)."]}